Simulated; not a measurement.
{"step": "SiBr3N(CH3)2* → N(CH3)2* + SiBr3*", "face": "tetragonal MoSi₂(112)", "about": "Part of a network of reactions for the thermal atomic layer deposition of MoSi2 on itself. The slab was cut from the crystal at rev-vdW-DF2's lattice (a = 3.215, c = 7.867 Å), and is 8.3 Å thick, with its lowest 57% of atoms held and Si outermost. In rev-vdW-DF2 it had the lowest surface energy of 19 endings of 9 low-index faces that aren't polar, each in its smallest cell, at chemical potentials midway between those of the film's equilibria with its two neighbouring solids. In rev-vdW-DF2's tests of this slab with Cl, CO and an adatom, a finer k-mesh than the energies' moved an energy of adsorption by up to 0.02 eV (1.8%), a wider cell (where the site was the same) by 0.03 eV (2.3%), and more held layers by 0.09 eV (7.4%), where the percentages are of those energies' mean size. Its outer atoms shift off their symmetric places, in patterns that lie within 0.02 eV a cell of one another. The film is taken to be this form of the crystal, though it may grow in another, or be amorphous.", "method": "Plane-wave PAW DFT in our DFT code. rev-vdW-DF2 made the structures and vibrations, from starts that learned potentials proposed, and r²SCAN+rVV10, optB88-vdW and RPBE are single points on those structures. optB88-vdW is close kin to rev-vdW-DF2, so their agreement shows little, and RPBE has no dispersion, so it binds large fragments too weakly. A star marks what is adsorbed. Each fragment is alone in its cell on a clean face, where a film that grows is crowded and rough. Energies are electronic, with no zero-point energy unless they say so. The slab is Mo24Si60, with its lowest 48 atoms held, in a cell of 1.24 nm² by 27.5 Å, with a dipole correction. Its k-mesh is 2×2 shifted for structures and 3×3 for energies, which are extrapolated from a Gaussian smearing of 0.2 eV. Each energy had a search for lower electronic states. rev-vdW-DF2's also tested for a magnet, and the other methods have spin only where it found one. Wavenumbers are with the slab held still, so by the reduced mass the stretch of a bond to one of its atoms is too low, by up to about half where that atom is much the lighter. Reactants and products are each at their lowest found, and apart, from runs that aren't among those timed here. For a metal complex that any cycle doses, a whole silane, H2, O2, O3 and N2O, that is only among the forms in which it lands from the gas. Free molecules and solids were relaxed in rev-vdW-DF2 too, in cells and meshes of their own, and each method has one cutoff for them and the slab. Atoms count as bonded within 1.22 times the sum of their covalent radii plus 0.1 Å, and hollows of different stacking aren't told apart.", "search": "The learned potential PET-MAD began 36 scans and 80 guesses with the bonds half made, and refined the lowest. Another learned potential climbed from 32 copies of the lowest tops. DFT tried 2 of the lowest paths, and a lower one may exist. Moves between sites and conformers are taken to be faster than the step. One calculator jumped between all these structures, which is the likely cause of any warning on its trajectory's energy.", "known_errors": ["Against 15 barriers of small molecules on Ru, Rh, Ir and NiAl, derived from measurements (three are those of functionals that match molecular beams, one of them RPBE), the mean absolute error was 0.41 eV (46% of the mean size) in rev-vdW-DF2, 0.50 (55%) in r²SCAN+rVV10, 0.35 (39%) in optB88-vdW and 0.16 (18%) in RPBE. On average rev-vdW-DF2 put the 7 from the gas 0.56 eV (77%) too low, the 5 splittings on the surface 0.29 eV (31%) too low and the 3 recombinations 0.28 eV (22%) too high. In rev-vdW-DF2, 29 differences between them of over 0.2 eV (0.87 on average) were 58% off, and 86% had the right sign. So rev-vdW-DF2 missed our pass mark (0.2 eV and 25%, with differences under 50% off and 85% right in sign). RPBE met it. Trends between faces are barely tested. No measured case had a halogen, a precursor or a large ligand, or was on Mo or a silicide.", "A random 162 steps were searched again on PET-MAD alone, about three times as hard and from another seed. In rev-vdW-DF2 its top was over 0.1 eV lower (about 14% of a typical barrier) in 24, and that much higher in 11. Only 10 of the lower ones were converged saddles that lead to the products, and those were at most 0.5 eV lower.", "As a test of the program alone, VASP made r²SCAN+rVV10 single points on the same structures for 1099 steps of smaller fragments without spin. Its barriers differed from our DFT code's by a mean 0.004 eV (0.6% of their mean size), and by at most 0.03."], "outcome": "On the lowest proposed path DFT couldn't converge this step's saddle, so the barrier is only an estimate, which may be too high or too low. The top is no stationary point: DFT relaxed it with its reacting coordinates held where PET-MAD's path was highest, and with springs on any other bond within the adsorbate that was about to part. ", "reaction_energy_eV": {"rev-vdW-DF2": -0.97, "r²SCAN+rVV10": -1.0, "optB88-vdW": -1.01, "RPBE": -1.41, "range": "0.44 eV, 40% of their mean size (0.04 eV without RPBE)", "signs": "agree"}, "in_rev-vdW-DF2": {"apart": {"SiBr3N(CH3)2*": "N to 1 Si", "SiBr3*": "Si to 1 Si", "N(CH3)2*": "N to 1 Si"}, "at_the_top": {"bonds_to_the_slab_Å": {"N5–Si(s)": [1.88]}, "own_bonds_Å": {"C1–N5": 1.48, "N5–C6": 1.49, "Si10–Br11": 2.26, "Si10–Br12": 2.26, "Si10–Br13": 2.26}, "bader_charge_e": -0.45, "bader_charges_e": {"C1": 0.27, "N5": -1.28, "C6": 0.27, "Si10": 1.91, "Br11": -0.6, "Br12": -0.6, "Br13": -0.59}, "work_function_eV": {"clean": 4.58, "with_it": 4.26}, "largest_move_of_a_slab_atom_Å": 0.1, "wavenumbers_cm-1": "140i 17 27 31 47 50 58 79 79 93 127 162 225 242 244 268 274 318 414 437 474 858 994 1059 1098 1118 1195 1374 1395 1416 1426 1433 1444 2917 2918 2987 2989 3020 3023"}}, "notes": ["SiBr3N(CH3)2* is taken as it lands from the gas, with no full bond from its Si to the slab. A form with one may be much lower, and may be the one in which it lands on another face.", "In RPBE the reactant lies above the free molecule at this structure, so that method's rates here mean little."], "run_times": ["a search for a fragment's poses with the learned potential PET-MAD (97 atoms): 1,020 s on 16 vCPUs (AMD EPYC).", "a search for a step's saddles with the learned potential PET-MAD (97 atoms): 4,933 s on 16 vCPUs (AMD EPYC).", "rev-vdW-DF2 search for a saddle and its ends in our DFT code, with the learned potential PET-MAD choosing the steps (97 atoms): 5,257 s on 16 vCPUs (Intel Xeon).", "rev-vdW-DF2 relaxation of a slab in our DFT code (84 atoms): 23 s on 16 vCPUs (AMD EPYC).", "rev-vdW-DF2 single point on a slab in our DFT code, with a search for lower electronic states, 3 runs (84 to 97 atoms): 18 to 469 s each on 16 vCPUs (AMD EPYC, Intel Xeon).", "r²SCAN+rVV10 single point on a slab in our DFT code, with a search for lower electronic states, 2 runs (84 to 97 atoms): 123 to 194 s each on 16 vCPUs (AMD EPYC).", "optB88-vdW single point on a slab in our DFT code, with a search for lower electronic states, 2 runs (84 to 97 atoms): 34 to 73 s each on 16 vCPUs (AMD EPYC).", "RPBE single point on a slab in our DFT code, with a search for lower electronic states, 2 runs (84 to 97 atoms): 23 to 67 s each on 16 vCPUs (AMD EPYC).", "searches for saddles and their ends with a learned potential, and not DFT (97 atoms): 40 s on one shared H100.", "rev-vdW-DF2 force constants of an adsorbate by finite differences in our DFT code, 3 runs (97 atoms): 521 to 690 s each on 16 vCPUs (AMD EPYC)."]}